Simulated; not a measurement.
{"formula": "Na2InSn2Cl7", "space_group": "Imm2", "property": "relaxed structure and formation energy", "method": {"name": "r²SCAN+rVV10", "program": "dft"}, "notes": ["A learned potential took the relaxation's first steps, and DFT finished it. No distortion of lower symmetry was looked for, except any that an order of spins or orbitals brings, so the crystal may be unstable against one.", "The values with spin–orbit coupling rest on a further run, with no atom moved. All the others leave it out.", "The hull is built from a list of measured and predicted phases of these elements, in the same method. Most of those were relaxed by a learned potential and then loosely by DFT, which in a few left the potential's cell as it was.", "A label such as Cl1 counts that element's sites, in the structure's order.", "The formation energy is relative to bcc Na, fcc In, grey Sn and Cl₂ molecules.", "Our list of phases has no other structure of this formula, so none was compared.", "The gap of a halide in r²SCAN+rVV10 is typically 25 to 35% too narrow, by our tests."], "structure": {"cell": {"a": 5.61, "b": 22.382, "c": 5.658}, "sites": [["Na", "4d", 0, 0.2436, 0], ["In", "2a", 0, 0, 0.3796], ["Sn", "4d", 0, 0.3797, 0.5129], ["Cl", "2b", 0, 0.5, 0.6512], ["Cl", "4d", 0, 0.1149, 0.0402], ["Cl", "4d", 0, 0.2552, 0.4981], ["Cl", "4d", 0, 0.3661, 0.9598]], "relaxed_in": "r²SCAN+rVV10", "before_relaxation": {"source": "a calculated one from the Alexandria database", "space_group": "Imm2", "cell": {"a": 5.71, "b": 23.264, "c": 5.761}, "sites": [["Na", "4d", 0, 0.2469, 0], ["In", "2a", 0, 0, 0.3268], ["Sn", "4d", 0, 0.3786, 0.5163], ["Cl", "2b", 0, 0.5, 0.6052], ["Cl", "4d", 0, 0.1192, 0.0288], ["Cl", "4d", 0, 0.2584, 0.4989], ["Cl", "4d", 0, 0.3678, 0.9647]]}}, "values": {"formation_energy_eV_per_atom": -1.433, "energy_above_hull_meV_per_atom": 78, "cohesive_energy_eV_per_atom": 3.19, "band_gap_eV": 2.27, "gap_is_direct": true, "least_direct_gap_eV": 2.27, "density_g_per_cm3": 3.02, "volume_Å3_per_atom": 29.6, "magnetic_order": "none", "formation_energy_with_spin_orbit_eV_per_atom": -1.427, "band_gap_with_spin_orbit_eV": 2.18, "least_direct_gap_with_spin_orbit_eV": 2.18, "dimensions_of_bonding": 3, "is_polar": true, "nearest_neighbours_Å": {"Sn–Cl": 2.55, "Na–Cl": 2.75, "In–Cl": 3.09}, "neighbours": {"Na": "6 Cl at 2.75 to 2.89 Å [NaCl₆ octahedron, angles 80 to 100°]", "In": "4 Cl (2 at 3.09 and 2 at 3.21 Å) [InCl₄, all to one side, with angles of 76, 106 and 131°]", "Sn": "6 Cl at 2.55 to 3.14 Å", "Cl1": "2 Sn at 2.80 Å (148° apart) and 2 In at 3.09 Å", "Cl2": "2 Sn at 2.81 Å, 1 Na at 2.89 Å and 1 In at 3.21 Å", "Cl3": "1 Sn at 2.79 Å and 4 Na (2 at 2.81, 1 at 2.83 and 1 at 2.85 Å)", "Cl4": "2 Sn at 2.55 and 3.14 Å and 1 Na at 2.75 Å"}, "shortest_distances_of_other_pairs_Å": {"Na–Sn": 3.94, "Na–Na": 3.99}, "lowest_mixture_of_other_formulas": [{"formula": "Na3InCl6", "space_group": "P-31c", "share_of_atoms": 0.417, "formation_energy_eV_per_atom": -1.877, "structure_is_from": "the Materials Project"}, {"formula": "NaSn2Cl5", "space_group": "Pnnm", "share_of_atoms": 0.333, "formation_energy_eV_per_atom": -1.456, "structure_is_from": "the Materials Project"}, {"formula": "InCl3", "space_group": "C2/m", "share_of_atoms": 0.167, "formation_energy_eV_per_atom": -1.461, "structure_is_by_analogy": true}, {"formula": "Sn", "share_of_atoms": 0.083}], "energy_above_that_mixture_meV_per_atom": 78}, "notes_on_the_results": {"notes": ["Through its 6 Cl, Na shares edges with 4 Na and 4 Sn, and corners with 4 Na (Na–Cl–Na 169 to 179°) and 1 In. Through its 4 Cl, In shares edges with 4 Sn, and corners with 2 Na and 2 In (In–Cl–In 131°). Through its 6 Cl, Sn shares edges with 4 Na and 2 In, and corners with 5 Sn (Sn–Cl–Sn 148 to 172°).", "No moments survive from a start with parallel spins.", "The band gap is direct, at the zone-boundary point k = (0.5, 0.5, 0.5). Here k is in the reciprocal axes of the conventional cell."], "on_the_method": {"known_error": "On compounds with a large volume per atom in our tests, it missed measured formation enthalpies by 0.06 eV per atom and volumes by 1.7% on average. Its competing phases and elements may have used any of our builds. Put on one zero, their energies agreed within 0.13 meV per atom in nine of ten, but about one magnetic run in fifty ended in another state."}}, "run_times": {"relaxation_and_ground_state": ["The learned potential PET-MAD, first guess at the structure, which DFT may not use (12 atoms): 12 s on 4 vCPUs (Intel Xeon).", "r²SCAN+rVV10 single point, 2 runs (12 atoms): 9 s (25 k-points, spin-polarised) and 12 s (24 k-points) on 4 vCPUs.", "r²SCAN+rVV10 relaxation (12 atoms, 25 k-points, 10 steps): 42 s on 4 vCPUs (Intel Xeon).", "r²SCAN+rVV10 relaxation (12 atoms, 147 k-points, 2 steps): 10 s on 16 vCPUs (Intel Xeon).", "r²SCAN+rVV10 single point with band energies (12 atoms, 25 k-points, bands at 53 k-points): 7 s on 16 vCPUs (AMD EPYC).", "r²SCAN+rVV10 single point with band energies, 2 runs (12 atoms, 25 k-points): 8 s (bands at 9 k-points) and 15 s (bands at 11 k-points) on 4 vCPUs.", "r²SCAN+rVV10+SOC single point with band energies (12 atoms, 24 k-points, bands at 10 k-points): 10 s on 16 vCPUs (AMD EPYC).", "Together these used 14 vCPU-minutes."]}}